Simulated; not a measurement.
{"formula": "K2Zn3SnP4", "space_group": "Cm", "property": "band gap", "method": {"name": "HSE06, without phonons or spin–orbit coupling, but for the values that name the coupling", "program": "dft", "known_error": "In our tests on 27 semiconductors to which it gave under 1 eV, HSE06 missed the measured gap by 0.2 eV on average."}, "notes": ["The change that spin–orbit coupling makes to the gap is from HSE06 made self-consistent with it."], "values": {"band_gap_eV": 0.88, "gap_type": "direct", "valence_top_at": "Γ", "conduction_bottom_at": "Γ", "least_direct_gap_eV": 0.88, "band_gap_with_spin_orbit_eV": 0.88, "least_direct_gap_with_spin_orbit_eV": 0.88}, "structure": {"cell": {"a": 17.607, "b": 4.052, "c": 7.01, "beta": 113.31}, "sites": [["K", "2a", 0, 0, 0], ["K", "2a", 0.4927, 0, 0.5], ["Zn", "2a", 0.1599, 0, 0.82], ["Zn", "2a", 0.2923, 0, 0.6175], ["Zn", "2a", 0.6685, 0, 0.3533], ["Sn", "2a", 0.804, 0, 0.1464], ["P", "2a", 0.1373, 0, 0.4731], ["P", "2a", 0.3543, 0, 0.0051], ["P", "2a", 0.6469, 0, 0.9861], ["P", "2a", 0.8482, 0, 0.5329]], "relaxed_in": "r²SCAN", "starting_structure": "a calculated one, made by putting other elements into a structure from the Materials Project or the Crystallography Open Database and relaxing it with the learned potential PET-OMat"}, "ground_state": {"method": "r²SCAN", "program": "dft", "energy_above_hull_meV_per_atom": 10, "band_gap_eV": 0.46, "band_gap_with_spin_orbit_eV": 0.46, "magnetic_order": "none"}, "run_times": {"this_property": ["HSE06 single point with band energies (10 atoms, 80 k-points, bands at 2 k-points): 28 s on 16 vCPUs (Intel Xeon).", "HSE06 single point (10 atoms, 15 k-points): 6 s on 16 vCPUs (Intel Xeon).", "HSE06+SOC single point (10 atoms, 15 k-points): 49 s on 16 vCPUs (Intel Xeon).", "Together these used 22 vCPU-minutes."]}}